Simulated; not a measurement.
{"film": "amorphous LaAlO₃", "guest": "Sb", "method": "Plane-wave PAW DFT in our DFT code, at Γ, in fixed periodic cells with one added atom of the guest. Many starts were proposed by a learned potential, and r²SCAN found every structure here, with a cutoff of 330 eV, coarse grids and a held total spin. Energies are single points at those structures, with a free spin and the program's search for lower electronic states, in r²SCAN, r²SCAN+rVV10 and PBEsol at 570 eV, and in HSE06 and DD-PBE0 at 510 eV. (The cutoffs are smooth, and the program's warnings quote their upper ends, 10% higher.) Another method may prefer another site, spin or path than r²SCAN's. DD-PBE0 is PBE0 with 1/ε∞ of exact exchange, here 0.29. A full shell with a wide gap was tested for a magnetic state only in r²SCAN. There is no spin–orbit coupling, and no thermal or zero-point term. A cell's highest filled and lowest empty Kohn–Sham levels are given where they lie at the guest, shifted for its images, which can put them outside the gap.", "cells": "The film is modelled by 6 periodic cells, with no surface, which were chosen from 8 for a low energy and a wide gap. First the learned potential PET-MAD-S 1.6 quenched them from the melt at a median rate of about 60 K/ps, with springs to keep hot anions from pairing. r²SCAN, in an earlier build of our DFT code, then aged each by keeping whichever of over 100 local disturbances lowered it, and r²SCAN+rVV10 relaxed it to zero stress. This record uses 2 of them.", "check_against_measurements": "We found no measured energy of solution or charge level to check these against. Ten ions' bonds in silica, two silicate glasses and As₂Se₃ were a mean of 3.7% from those in X-ray absorption, and mostly too long, which missed our mark of 3%. The measured ions have compensating charges nearby, which these lack, and six are in a glass of another composition.", "known_errors": "Cells scatter by a median 0.14 eV, and in 10 trials another seed's first search moved the stablest energy by a mean of 0.15 eV (each about 6% of a typical one), and at worst by 0.65 eV. In cells four times as large, 9 energies at charge +1 moved by a mean of 0.02 eV (about 1%), 16 at +2 by 0.10 eV (2%), and 10 at higher charges by 0.25 eV (5%), and at worst by 0.53 eV. About a tenth of charged sites have a potential that is centred away from the guest, and can be further off. VASP's r²SCAN, at the same structures, differed from 21 energies of solution by a mean of 0.04 eV (1.5%). A search twice as hard found a site over 0.1 eV lower for 16 of 81 charges, and ended that much higher for 3. Real films have rarer and deeper sites, and other defects, than a few small cells do, and their density may differ.", "film_alone": {"atoms_in_a_cell": {"Al": 21, "La": 21, "O": 63}, "density_g_per_cm3": 4.99, "r²SCAN_permittivity_at_Γ_as_a_median_of_three_cells": {"static": 16.14, "optical": 3.48}, "gap_at_Γ_eV": {"r²SCAN": 4.15, "r²SCAN+rVV10": 4.06, "PBEsol": 3.61, "HSE06": 5.2, "DD-PBE0": 6.3}}, "definitions": "An energy of solution is that of moving one atom from its own crystal (rhombohedral Sb, relaxed in each semilocal method on a dense mesh), or from the vacuum, to the lowest site found in a cell. Any electrons go to or from the middle of that method's gap. A real contact sets another Fermi level, and each eV higher adds the charge × 1 eV, so a negative energy needn't mean that the metal dissolves. A charge is the whole cell's, and needn't be the guest's oxidation state. Its images are corrected by Kumagai and Oba's scheme. Charges from −1 to +5 were tried. A learned potential relaxed over 100 starts in a cell, in its voids and its bonds, and at each charge r²SCAN relaxed the lowest few and some others. In cell 1 r²SCAN also started from low sites found there for Au, Fe and Pt. In cell 2 r²SCAN also started from low sites found there for Ru, Mg and In. The guest replaces no atom, so a slow reaction with the film could end lower. A charge has values only if r²SCAN leaves no loose electron, hole or spin in the film in at least half of the cells, though the film's own bonds may take up or give a pair of electrons. A level under 0 or over the gap lies in a band. Two of the film's atoms count as bonded up to 0.33 Å over their covalent radii's sum, unless both are Si, Ge, B or P and they share two or more N, O or C neighbours. A bond is listed as broken or made only if their distance also changes by over 0.5 Å, and a metal's contacts with metals, Si or Ge aren't listed.", "stablest_charge_at_mid-gap": {"r²SCAN": "+3", "r²SCAN+rVV10": "+3", "PBEsol": "+3", "HSE06": "+3", "DD-PBE0": "+3"}, "its_mean_energy_of_solution_eV": {"from_its_crystal": {"r²SCAN": 1.52, "r²SCAN+rVV10": 1.15, "PBEsol": 1.25}, "from_the_free_atom": {"r²SCAN": -1.02, "r²SCAN+rVV10": -1.64, "PBEsol": -1.85, "HSE06": -1.3, "DD-PBE0": -1.53}}, "references'_moments_μB": {"the_free_atom": 3.0}, "mean_charge_levels_over_the_valence_edge_eV": {"r²SCAN": {"+5/+3": 0.79, "+3/+1": 2.24, "+1/−1": 2.73}, "r²SCAN+rVV10": {"+5/+3": 0.77, "+3/+1": 2.22, "+1/−1": 2.72}, "PBEsol": {"+5/+3": 0.63, "+3/+1": 1.96, "+1/−1": 2.44}, "HSE06": {"+5/+3": 1.58, "+3/+1": 2.92, "+1/−1": 3.44}, "DD-PBE0": {"+5/+3": 2.2, "+3/+1": 3.53, "+1/−1": 4.06}}, "methods_agree_on": {"the_stablest_charge": true, "the_sign_from_its_crystal": true, "the_sign_from_the_free_atom": true}, "by_charge": {"−1": {"mean_from_its_crystal_eV": {"r²SCAN": 3.15, "r²SCAN+rVV10": 2.91, "PBEsol": 2.84}, "mean_from_the_free_atom_eV": {"r²SCAN": 0.61, "r²SCAN+rVV10": 0.11, "PBEsol": -0.26, "HSE06": 1.02, "DD-PBE0": 1.05}, "r²SCAN_lowest_sites": {"cell 1": {"from_its_crystal_eV": 3.95, "charge_correction_in_that_eV": 0.21, "film's_bonds_changed": {"broken": {"Al–O": 1, "La–O": 11}, "made": {"La–O": 14}}, "neighbours_Å": "O 2.17, O 2.52, Al 2.72, La 3.12, La 3.51", "guest's_Bader_charge_e": -0.48, "cell's_moment_μB": 0, "highest_filled_level": {"over_the_film's_valence_edge_eV": 2.5, "share_on_the_guest": 0.45}, "atoms_within_3.6_Å_of_the_guest_xyz": "O -0.59 -1.33 -1.61; O 0.42 0.44 2.45; Al 1.71 -0.77 1.97; La -1.96 -0.86 2.27; O -0.94 1.58 -2.59; Al -1.47 -2.70 -0.92; O 2.49 -1.90 0.82; O -3.32 -0.35 -0.48; O -0.84 3.04 1.31; La 1.28 2.69 1.83; O 2.95 0.51 1.81; La -1.87 2.91 -0.62; La 0.96 -0.86 -3.34"}, "cell 2": {"from_its_crystal_eV": 2.35, "charge_correction_in_that_eV": 0.12, "film's_bonds_changed": {"broken": {"La–O": 9}, "made": {"Al–O": 1, "La–O": 10}}, "neighbours_Å": "O 2.24, O 2.49, Al 3.20, La 3.38, La 3.44", "guest's_Bader_charge_e": -0.54, "cell's_moment_μB": 0, "highest_filled_level": {"over_the_film's_valence_edge_eV": 2.2, "share_on_the_guest": 0.52}, "atoms_within_3.6_Å_of_the_guest_xyz": "O -1.52 0.22 -1.63; O 1.60 -0.98 1.63; Al 2.80 -0.19 0.52; Al -2.05 1.63 1.84; Al -0.74 -0.20 -3.14; La -3.19 -0.85 -0.07; La 0.22 -3.33 0.49; O -1.88 -2.81 -0.02; La 1.87 1.92 -2.16; O -2.92 1.85 0.35; O 0.04 -1.75 -3.02; O -0.73 2.77 2.05; O -2.52 0.03 2.51"}}}, "0": {"mean_from_its_crystal_eV": {"r²SCAN": 2.56, "r²SCAN+rVV10": 2.29, "PBEsol": 2.31}, "mean_from_the_free_atom_eV": {"r²SCAN": 0.02, "r²SCAN+rVV10": -0.5, "PBEsol": -0.79, "HSE06": 0.28, "DD-PBE0": 0.24}, "r²SCAN_lowest_sites": {"cell 1": {"from_its_crystal_eV": 3.04, "film's_bonds_changed": {"broken": {"Al–O": 1, "La–O": 10}, "made": {"La–O": 14}}, "neighbours_Å": "O 2.15, O 2.46, La 3.21, La 3.48", "guest's_Bader_charge_e": 0.13, "cell's_moment_μB": 1.0, "guest's_Hirshfeld_moment_μB": 0.5, "highest_filled_level": {"over_the_film's_valence_edge_eV": 2.31, "share_on_the_guest": 0.47}, "lowest_empty_level": {"over_the_film's_valence_edge_eV": 3.52, "share_on_the_guest": 0.44}, "atoms_within_3.6_Å_of_the_guest_xyz": "O -0.52 -1.49 -1.45; O 0.44 0.10 2.42; O -0.86 1.38 -2.41; Al 1.86 -0.95 2.17; O 2.25 -2.01 0.84; O -0.77 2.76 1.37; La -1.93 -1.01 2.36; Al -1.42 -2.88 -0.82; O -3.29 -0.53 -0.37; La -1.95 2.84 -0.51; La 1.35 2.60 1.93; La 0.99 -1.03 -3.26; O 1.07 3.14 -1.36"}, "cell 2": {"from_its_crystal_eV": 2.09, "film's_bonds_changed": {"broken": {"La–O": 8}, "made": {"Al–O": 1, "La–O": 8}}, "neighbours_Å": "O 2.14, O 2.47, Al 3.09, La 3.47", "guest's_Bader_charge_e": 0.02, "cell's_moment_μB": 1.0, "guest's_Hirshfeld_moment_μB": 0.55, "highest_filled_level": {"over_the_film's_valence_edge_eV": 1.41, "share_on_the_guest": 0.5}, "lowest_empty_level": {"over_the_film's_valence_edge_eV": 2.65, "share_on_the_guest": 0.5}, "atoms_within_3.6_Å_of_the_guest_xyz": "O -1.41 0.03 -1.61; O 1.60 -1.04 1.57; Al 2.91 -0.36 0.54; Al -2.00 1.47 1.85; Al -0.63 -0.37 -3.13; O -0.60 2.52 2.00; La -3.14 -1.01 -0.05; O -2.84 1.67 0.34; O -1.65 -2.88 -0.13; O -0.54 2.96 -1.58; La 2.01 1.76 -2.22; O 0.16 -1.92 -2.96; O -2.46 -0.13 2.52"}}}, "+1": {"mean_from_its_crystal_eV": {"r²SCAN": 1.84, "r²SCAN+rVV10": 1.53, "PBEsol": 1.57}, "mean_from_the_free_atom_eV": {"r²SCAN": -0.7, "r²SCAN+rVV10": -1.26, "PBEsol": -1.53, "HSE06": -0.66, "DD-PBE0": -0.77}, "r²SCAN_lowest_sites": {"cell 1": {"from_its_crystal_eV": 1.89, "film's_bonds_changed": {"broken": {"Al–O": 1, "La–O": 9}, "made": {"La–O": 12}}, "neighbours_Å": "O 2.08, O 2.12, O 2.63", "guest's_Bader_charge_e": 0.72, "cell's_moment_μB": 0, "highest_filled_level": {"over_the_film's_valence_edge_eV": 1.74, "share_on_the_guest": 0.5}, "atoms_within_3.6_Å_of_the_guest_xyz": "O -0.33 -1.74 -1.09; O 0.28 -0.72 1.97; O -0.70 1.05 -2.31; O -0.67 2.46 1.34; Al 1.92 -1.30 2.16; La -2.03 2.67 -0.42; La -1.99 -1.33 2.39; O -3.26 -0.87 -0.23; O 2.40 -2.25 0.81; O 1.20 2.89 -1.29; Al 0.74 1.94 -2.71; La 1.48 2.55 1.85; Al -1.30 -3.17 -0.69; La -2.42 -0.62 -2.47; O 2.90 0.15 2.04"}, "cell 2": {"from_its_crystal_eV": 1.8, "charge_correction_in_that_eV": 0.08, "film's_bonds_changed": {"broken": {"La–O": 5}, "made": {"La–O": 6}}, "neighbours_Å": "O 2.04, O 2.06, Al 2.83, La 3.37", "guest's_Bader_charge_e": 0.67, "cell's_moment_μB": 0, "highest_filled_level": {"over_the_film's_valence_edge_eV": 1.27, "share_on_the_guest": 0.5}, "atoms_within_3.6_Å_of_the_guest_xyz": "O -1.15 -0.68 -1.54; O 1.78 -0.77 -0.71; O -2.56 0.78 0.33; O -0.56 1.83 2.08; Al -1.92 0.70 1.96; Al 2.64 -1.65 0.57; O 1.52 -2.16 1.82; La 0.35 3.32 0.42; Al -0.52 -1.42 -3.02; La 2.05 0.87 -2.53; La -2.35 1.53 -1.90; La -2.91 -1.92 0.07; O -2.28 -0.93 2.60"}}}, "+2": {"mean_from_its_crystal_eV": {"r²SCAN": 1.98, "r²SCAN+rVV10": 1.65, "PBEsol": 1.67}, "mean_from_the_free_atom_eV": {"r²SCAN": -0.56, "r²SCAN+rVV10": -1.14, "PBEsol": -1.43, "HSE06": -0.73, "DD-PBE0": -0.9}, "r²SCAN_lowest_sites": {"cell 1": {"from_its_crystal_eV": 1.92, "charge_correction_in_that_eV": 0.22, "film's_bonds_changed": {"broken": {"Al–O": 1, "La–O": 8}, "made": {"La–O": 12}}, "neighbours_Å": "O 2.03, O 2.04, O 2.63", "guest's_Bader_charge_e": 1.28, "cell's_moment_μB": 1.0, "guest's_Hirshfeld_moment_μB": 0.51, "highest_filled_level": {"over_the_film's_valence_edge_eV": 1.25, "share_on_the_guest": 0.46}, "lowest_empty_level": {"over_the_film's_valence_edge_eV": 2.52, "share_on_the_guest": 0.46}, "atoms_within_3.6_Å_of_the_guest_xyz": "O -0.44 -1.68 -1.05; O 0.12 -0.80 1.87; O -0.81 2.15 1.28; O -0.89 1.16 -2.21; Al 1.79 -1.31 2.16; O -3.15 -0.57 -0.14; O 2.31 -2.22 0.80; O 1.05 2.92 -1.26; Al 0.58 1.99 -2.70; O 2.73 0.16 2.04; La 1.34 2.60 1.86; Al -1.42 -3.11 -0.68; La -2.12 2.78 -0.49; La -2.13 -1.36 2.53; O 2.14 1.15 -2.65"}, "cell 2": {"from_its_crystal_eV": 2.03, "charge_correction_in_that_eV": 0.34, "film's_bonds_changed": {"broken": {"La–O": 7}, "made": {"La–O": 7}}, "neighbours_Å": "O 1.98, O 2.09, O 2.17, Al 3.04", "guest's_Bader_charge_e": 1.22, "cell's_moment_μB": 1.0, "guest's_Hirshfeld_moment_μB": 0.47, "highest_filled_level": {"over_the_film's_valence_edge_eV": 1.35, "share_on_the_guest": 0.43}, "lowest_empty_level": {"over_the_film's_valence_edge_eV": 2.55, "share_on_the_guest": 0.42}, "atoms_within_3.6_Å_of_the_guest_xyz": "O -0.01 1.78 -0.86; O 1.99 0.61 0.23; O -1.54 -0.27 -1.50; O 1.60 -1.67 1.90; Al 2.79 -0.81 0.90; Al -1.92 1.20 2.03; Al -0.64 -0.58 -2.97; O -0.51 2.23 2.17; O -2.76 1.43 0.52; La -3.06 -1.36 0.08; La 2.25 1.44 -2.05; O -2.26 -0.44 2.64; O 0.23 -2.10 -2.82; O -1.46 -3.27 0.02; La -2.33 2.21 -1.58"}}}, "+3": {"mean_from_its_crystal_eV": {"r²SCAN": 1.52, "r²SCAN+rVV10": 1.15, "PBEsol": 1.25}, "mean_from_the_free_atom_eV": {"r²SCAN": -1.02, "r²SCAN+rVV10": -1.64, "PBEsol": -1.85, "HSE06": -1.3, "DD-PBE0": -1.53}, "r²SCAN_lowest_sites": {"cell 1": {"from_its_crystal_eV": 1.49, "charge_correction_in_that_eV": 0.62, "film's_bonds_changed": {"broken": {"Al–O": 2, "La–O": 8}, "made": {"La–O": 12}}, "neighbours_Å": "O 2.05, O 2.08, O 2.11, O 2.25, O 2.52", "guest's_Bader_charge_e": 1.92, "cell's_moment_μB": 0, "highest_filled_level": {"over_the_film's_valence_edge_eV": -0.23, "share_on_the_guest": 0.29}, "atoms_within_3.6_Å_of_the_guest_xyz": "O 0.29 -0.88 1.83; O -0.23 -1.70 -1.18; O -2.11 -0.05 -0.01; O -0.52 1.92 1.05; O -0.56 1.10 -2.20; Al 1.98 -1.42 2.02; La -1.89 2.74 -0.66; La 1.71 2.46 1.62; O 1.49 2.80 -1.29; O 2.44 -2.32 0.62; Al 0.93 1.89 -2.72; La -2.16 -0.66 -2.65; Al -1.07 -3.21 -0.84; O 3.01 0.02 1.93"}, "cell 2": {"from_its_crystal_eV": 1.56, "charge_correction_in_that_eV": 0.73, "film's_bonds_changed": {"broken": {"La–O": 9}, "made": {"La–O": 8}}, "neighbours_Å": "O 1.97, O 2.03, O 2.04, O 2.27", "guest's_Bader_charge_e": 1.88, "cell's_moment_μB": 0, "atoms_within_3.6_Å_of_the_guest_xyz": "O -0.22 0.68 -1.83; O -0.12 1.52 1.35; O 1.90 0.72 -0.24; O -2.17 0.68 0.08; O 1.69 -1.27 1.80; Al -1.82 1.16 1.75; Al 2.82 -0.51 0.66; O 0.16 -2.07 -2.40; Al -0.19 -0.52 -3.17; O -2.25 -0.29 2.65; La 0.66 -3.38 0.63"}}}, "+4": {"mean_from_its_crystal_eV": {"r²SCAN": 3.23, "r²SCAN+rVV10": 2.82, "PBEsol": 2.86}, "mean_from_the_free_atom_eV": {"r²SCAN": 0.69, "r²SCAN+rVV10": 0.03, "PBEsol": -0.24, "HSE06": 0.25, "DD-PBE0": -0.03}, "r²SCAN_lowest_sites": {"cell 1": {"from_its_crystal_eV": 3.17, "charge_correction_in_that_eV": 1.22, "film's_bonds_changed": {"broken": {"Al–O": 2, "La–O": 9}, "made": {"La–O": 13}}, "neighbours_Å": "O 2.02, O 2.02, O 2.03, O 2.05, O 2.15", "guest's_Bader_charge_e": 2.39, "cell's_moment_μB": 1.0, "guest's_Hirshfeld_moment_μB": 0.36, "highest_filled_level": {"over_the_film's_valence_edge_eV": -0.19, "share_on_the_guest": 0.33}, "lowest_empty_level": {"over_the_film's_valence_edge_eV": 1.01, "share_on_the_guest": 0.34}, "atoms_within_3.6_Å_of_the_guest_xyz": "O -2.02 -0.15 0.01; O -0.03 -1.70 -1.10; O 0.47 -0.86 1.78; O -0.33 1.77 0.98; O -0.28 0.94 -1.91; Al 2.16 -1.41 2.02; La -1.83 2.76 -0.60; Al 1.12 1.84 -2.59; La -2.02 -0.73 -2.66; Al -0.88 -3.23 -0.76; O 1.69 2.76 -1.19; La 1.93 2.44 1.65; O 2.64 -2.34 0.65"}, "cell 2": {"from_its_crystal_eV": 3.29, "charge_correction_in_that_eV": 1.19, "film's_bonds_changed": {"broken": {"Al–O": 3, "La–O": 4}, "made": {"Al–O": 4, "La–O": 6}}, "neighbours_Å": "O 1.92, O 1.98, O 2.03, O 2.05", "guest's_Bader_charge_e": 2.32, "cell's_moment_μB": 1.0, "guest's_Hirshfeld_moment_μB": 0.29, "highest_filled_level": {"over_the_film's_valence_edge_eV": -0.14, "share_on_the_guest": 0.26}, "lowest_empty_level": {"over_the_film's_valence_edge_eV": 0.85, "share_on_the_guest": 0.29}, "atoms_within_3.6_Å_of_the_guest_xyz": "O 0.19 -0.61 1.81; O 0.82 1.73 0.53; O -1.95 0.58 -0.08; O 1.81 -0.20 -0.93; O -1.92 -1.94 -0.98; Al 1.10 -2.12 2.19; Al 3.04 -1.13 -0.09; Al -3.14 -0.92 0.03; La -1.88 0.11 -2.75; Al 0.18 3.33 0.80; O 2.46 -2.21 1.12"}}}, "+5": {"mean_from_its_crystal_eV": {"r²SCAN": 4.09, "r²SCAN+rVV10": 3.67, "PBEsol": 3.6}, "mean_from_the_free_atom_eV": {"r²SCAN": 1.55, "r²SCAN+rVV10": 0.88, "PBEsol": 0.5, "HSE06": 0.74, "DD-PBE0": 0.37}, "r²SCAN_lowest_sites": {"cell 1": {"from_its_crystal_eV": 3.92, "charge_correction_in_that_eV": 2.11, "film's_bonds_changed": {"broken": {"Al–O": 1, "La–O": 10}, "made": {"La–O": 8}}, "neighbours_Å": "O 1.96, O 1.96, O 2.02, O 2.03, O 2.06, O 2.08", "guest's_Bader_charge_e": 3.04, "cell's_moment_μB": 0, "atoms_within_3.6_Å_of_the_guest_xyz": "O 1.81 0.16 0.73; O -0.27 -1.86 0.53; O 0.86 -0.04 -1.82; O -0.11 2.02 -0.18; O -1.82 -0.20 -0.94; O -0.98 0.23 1.82; La -2.55 2.07 -0.89; La 2.13 -2.12 1.64; Al -2.26 -1.46 -2.14; Al -0.39 3.27 1.10; O 1.76 -2.88 -1.03; La 3.09 0.74 -1.55; Al -2.13 1.41 2.49"}, "cell 2": {"from_its_crystal_eV": 4.26, "charge_correction_in_that_eV": 2.37, "film's_bonds_changed": {"broken": {"Al–O": 1, "La–O": 16}, "made": {"Al–O": 2, "La–O": 10}}, "neighbours_Å": "O 1.86, O 1.93, O 1.93, O 1.97, O 2.04", "guest's_Bader_charge_e": 2.95, "cell's_moment_μB": 0, "lowest_empty_level": {"over_the_film's_valence_edge_eV": 2.33, "share_on_the_guest": 0.22}, "atoms_within_3.6_Å_of_the_guest_xyz": "O -0.54 -1.78 0.05; O 1.91 0.21 -0.14; O -0.12 0.61 -1.83; O 0.00 1.26 1.52; O -1.98 0.47 0.20; Al -1.73 0.87 1.92; O 1.64 -1.60 1.90; Al 2.85 -0.97 0.81; Al -0.05 -0.59 -3.21; O 0.42 -2.19 -2.69; La -2.42 1.91 -1.75; O -2.20 -0.61 2.72"}}}}, "run_times": ["the guest's starting places, by geometry alone, 2 runs: 8 s each on 4 vCPUs (AMD EPYC 9755).", "relaxations with a learned potential, and not DFT, 28 runs (106 atoms): 4 to 22 s each on one shared H100.", "relaxations at each charge, in r²SCAN at the searches' cutoff, in our DFT code, 2 runs (106 atoms): 233 to 249 s each on one H100.", "relaxations at each charge, in r²SCAN at the searches' cutoff, in our DFT code, 14 runs (106 atoms): 284 to 1,553 s each on 4 vCPUs (AMD EPYC 9755).", "single points in r²SCAN, then r²SCAN+rVV10, then PBEsol, with the search for lower states, in our DFT code, 16 runs (105 to 106 atoms): 85 to 732 s each on 8 vCPUs (AMD EPYC, AMD EPYC 9755, Intel Xeon).", "single points in HSE06, then DD-PBE0, with the search for lower states, in our DFT code, 2 runs (105 atoms): 16 to 19 s each on one H200.", "relaxations of the film with the guest taken out, in r²SCAN at the searches' cutoff, in our DFT code, 3 runs (105 atoms): 670 to 1,398 s each on 4 vCPUs (AMD EPYC 9755).", "single points in r²SCAN, with the search for lower states, in our DFT code, 3 runs (105 atoms): 70 to 491 s each on 8 vCPUs (AMD EPYC 9755).", "single points in HSE06, then DD-PBE0, with the search for lower states, in our DFT code, 14 runs (106 atoms): 16 to 56 s each on one H100.", "the free atom in r²SCAN, in our DFT code (1 atoms): 38 s on 8 vCPUs (AMD EPYC).", "the free atom in r²SCAN+rVV10, in our DFT code (1 atoms): 64 s on 8 vCPUs (AMD EPYC).", "the free atom in PBEsol, in our DFT code (1 atoms): 25 s on 8 vCPUs (AMD EPYC).", "the free atom in HSE06, in our DFT code (1 atoms): 30 s on 8 vCPUs (AMD EPYC).", "the free atom in DD-PBE0, in our DFT code (1 atoms): 58 s on 8 vCPUs (AMD EPYC 9755).", "the guest's own crystal, relaxed in r²SCAN, in our DFT code (2 atoms): 23 s on 8 vCPUs (AMD EPYC).", "the guest's own crystal, relaxed in r²SCAN+rVV10, in our DFT code (2 atoms): 21 s on 8 vCPUs (AMD EPYC).", "the guest's own crystal, relaxed in PBEsol, in our DFT code (2 atoms): 15 s on 8 vCPUs (AMD EPYC)."]}